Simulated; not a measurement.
{"formula": "Zr2Pt9Ge", "space_group": "P4/mmm", "property": "relaxed structure and formation energy", "method": {"name": "r²SCAN", "program": "our DFT code", "known_error": "On alloys and other crystals with few anions or none in our tests, it missed measured formation enthalpies by 0.05 eV per atom and volumes by 1.5% on average. Its competing phases and elements may have used any of our builds. Put on one zero, their energies agreed within 0.13 meV per atom in nine of ten, but about one magnetic run in fifty ended in another state."}, "notes": ["A learned potential took the relaxation's first steps, and DFT finished it. No distortion of lower symmetry was looked for, except any that an order of spins or orbitals brings, so the crystal may be unstable against one.", "The values with spin–orbit coupling rest on a further run, with no atom moved. All the others leave it out. In our tests on six compounds, our DFT code and VASP differed by 0.01 eV per atom on average in the coupling's effect on the formation energy.", "The hull is built from a list of measured and predicted phases of these elements, in the same method. Most of those were relaxed by a learned potential and then loosely by DFT, which in a few left the potential's cell as it was.", "In our tests the cohesive energies of 22 transition metals missed by 0.4 eV per atom on average, and a compound carries its elements' errors in proportion.", "The states at the Fermi level are averaged over about 0.1 eV.", "A label such as Pt1 counts that element's sites, in the structure's order.", "The formation energy is relative to ω-Zr (lower in r²SCAN than its usual form), fcc Pt and diamond Ge.", "Our list of phases has no other structure of this formula, so none was compared."], "values": {"formation_energy_eV_per_atom": -0.813, "energy_above_hull_meV_per_atom": 56, "cohesive_energy_eV_per_atom": 6.35, "band_gap_eV": 0.0, "states_at_fermi_level_per_eV_per_atom": 0.22, "unenhanced_sommerfeld_coefficient_mJ_per_K2_per_mol_of_atoms": 0.53, "density_g_per_cm3": 17.46, "volume_Å3_per_atom": 15.94, "magnetic_order": "none", "formation_energy_with_spin_orbit_eV_per_atom": -0.78, "band_gap_with_spin_orbit_eV": 0.0, "states_at_fermi_level_with_spin_orbit_per_eV_per_atom": 0.21, "dimensions_of_bonding": 3, "is_polar": false, "nearest_neighbours_Å": {"Pt–Ge": 2.81, "Pt–Pt": 2.81, "Zr–Pt": 2.82}, "neighbours": {"Zr": "12 Pt (4 at 2.82, 4 at 2.83 and 4 at 2.84 Å) [cuboctahedron]", "Pt1": "8 Pt at 2.81 Å and 4 Ge at 2.83 Å [cuboctahedron]", "Pt2": "8 Pt (4 at 2.83 and 4 at 2.84 Å) and 4 Zr at 2.84 Å [cuboctahedron]", "Pt3": "8 Pt (4 at 2.83 and 4 at 2.84 Å) and 4 Zr at 2.83 Å [cuboctahedron]", "Pt4": "8 Pt (2 at 2.81 and 6 at 2.83 Å), 2 Ge at 2.81 Å and 2 Zr at 2.82 Å [cuboctahedron]", "Ge": "12 Pt (8 at 2.81 and 4 at 2.83 Å) [cuboctahedron]"}, "shortest_distances_of_other_pairs_Å": {"Zr–Ge": 3.96, "Zr–Zr": 4.0, "Ge–Ge": 4.0}, "lowest_mixture_of_other_formulas": [{"formula": "ZrPt3", "space_group": "P6_3/mmc", "share_of_atoms": 0.433, "formation_energy_eV_per_atom": -1.119, "structure_is_from": "the Materials Project"}, {"formula": "ZrPt7Ge2", "space_group": "I4/mmm", "share_of_atoms": 0.417, "formation_energy_eV_per_atom": -0.728, "structure_is_by_analogy": true}, {"formula": "ZrPt8", "space_group": "I4/mmm", "share_of_atoms": 0.15, "formation_energy_eV_per_atom": -0.544, "structure_is_from": "the Materials Project"}], "energy_above_that_mixture_meV_per_atom": 56}, "structure": {"cell": {"a": 3.997, "c": 11.972}, "sites": [["Zr", "2g", 0, 0, 0.3311], ["Pt", "1c", 0.5, 0.5, 0], ["Pt", "2e", 0, 0.5, 0.5], ["Pt", "2h", 0.5, 0.5, 0.3315], ["Pt", "4i", 0, 0.5, 0.1646], ["Ge", "1a", 0, 0, 0]], "relaxed_in": "r²SCAN", "before_relaxation": {"source": "a calculated one from the Alexandria database", "space_group": "P4/mmm", "cell": {"a": 4.032, "c": 12.057}, "sites": [["Zr", "2g", 0, 0, 0.3312], ["Pt", "1c", 0.5, 0.5, 0], ["Pt", "2e", 0, 0.5, 0.5], ["Pt", "2h", 0.5, 0.5, 0.3316], ["Pt", "4i", 0, 0.5, 0.1649], ["Ge", "1a", 0, 0, 0]]}}, "notes_on_the_results": {"notes": ["No lower state came from starting with parallel spins."]}, "run_times": {"relaxation_and_ground_state": ["The learned potential PET-MAD, first guess at the structure, which DFT may not use (12 atoms): 20 s on 4 vCPUs (Intel Xeon).", "Our DFT code, r²SCAN single point, 5 runs (12 atoms): from 6 s (243 k-points, light settings) to 11 s (486 k-points) on 4 vCPUs (AMD EPYC), summing to 44 s.", "Our DFT code, r²SCAN relaxation (12 atoms, 196 k-points, 5 steps): 11 s on 16 vCPUs (Intel Xeon).", "Our DFT code, r²SCAN single point with band energies (12 atoms, 256 k-points, bands at 126 k-points): 6 s on 16 vCPUs (AMD EPYC).", "Our DFT code, r²SCAN single point with density of states (12 atoms, 150 k-points, 1,200-point k-mesh for the density of states): 9 s on 16 vCPUs (AMD EPYC).", "Our DFT code, r²SCAN+SOC single point with density of states (12 atoms, 150 k-points, 1,200-point k-mesh for the density of states): 54 s on 16 vCPUs (Intel Xeon).", "Together these used 26 vCPU-minutes."]}}